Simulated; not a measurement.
{"formula": "La2ZnAl", "space_group": "P4/mmm", "property": "surface energy and work function", "of": {"face": "(0 0 1)", "termination": "half a plane of Zn, with La at 1.91 Å beneath it as cut"}, "method": {"name": "r²SCAN on a slab", "program": "dft", "known_error": "In our r²SCAN tests, work functions were 0.2 eV too low on average and up to 0.7 (37 faces of 16 crystals), and five elements' mean surface energies within 21% of measurement; compounds' are untested."}, "notes": ["The surface stress is rough: in our test on one face of a metal, it went from 0.8 to 1.9 N/m with the mesh and the thickness.", "The cut leaves half of one plane on each side, and a face that ends in a whole plane can have very different values.", "The cut breaks 28.6 La–Zn (3.26 Å) and 7.1 La–La (3.82 Å) bonds per nm², for the two new faces together.", "The slab is bare and stoichiometric. A learned potential (PET-OMat) chose its cut and starting positions, from which r²SCAN relaxed it. A reconstruction may have been missed, and no other thickness was tried."], "structure": {"cell": {"a": 3.742, "c": 7.75}, "sites": [["La", "2g", 0, 0, 0.2466], ["Zn", "1c", 0.5, 0.5, 0], ["Al", "1d", 0.5, 0.5, 0.5]], "relaxed_in": "r²SCAN", "starting_structure": "a calculated one from the Materials Project", "slab": {"atoms": 16, "thickness_A": 15.5, "surface_cell": {"a": 3.74, "b": 7.48, "gamma": 90.0}}}, "values": {"surface_energy_J_per_m2": 1.09, "work_function_eV": 3.73, "tensile_surface_stress_averaged_over_directions_N_per_m": 0.5, "outer_atoms_move_out_from_slab_middle_A": {"Zn": -0.17}}, "ground_state": {"method": "r²SCAN", "program": "dft", "energy_above_hull_meV_per_atom": 43, "magnetic_order": "none"}, "notes_on_the_results": {"notes": ["Another cut of this face gives 1.08 J/m², as the mean of its two sides."]}, "run_times": {"this_property": ["The learned potential PET-OMat, first guess at the structure, which DFT may not use (4 atoms): 11 s on 4 vCPUs (AMD EPYC).", "The learned potential PET-OMat, screening and relaxations of candidate slabs, 3 runs (at most 112 atoms): from 30 s (1 face) to 2.5 min (14 faces) on 16 vCPUs, summing to 3.6 min.", "r²SCAN relaxation in a fixed cell, 4 runs (cell with vacuum): from 16 s (16 atoms, 50 k-points, 4 steps) to 72 s (32 atoms, 30 k-points, 5 steps) on 16 vCPUs, summing to 2.7 min.", "r²SCAN relaxation in a fixed cell (8 atoms, 100 k-points, cell with vacuum, 3 steps): 57 s on 4 vCPUs (Intel Xeon).", "r²SCAN single point, 5 runs: from 12 s (8 atoms, 1,080 k-points) to 97 s (16 atoms, 105 k-points, cell with vacuum) on 16 vCPUs, summing to 4.0 min.", "r²SCAN single point, 5 runs: from 24 s (4 atoms, 2,025 k-points) to 77 s (8 atoms, 1,080 k-points) on 4 vCPUs (Intel Xeon), summing to 4.5 min.", "Together these used 3.1 vCPU-hours.", "These runs were for 5 cuts of its faces together."]}}